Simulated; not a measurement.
{"formula": "Mg5Sn4Bi", "space_group": "P4/mmm", "property": "electric field gradients and quadrupole couplings", "method": {"name": "r²SCAN", "program": "dft", "known_error": "In our tests on 74 crystals, 83 quadrupole couplings of various elements lay typically 10% from the measured ones, and within 25% four times in five, though small ones can be far off."}, "notes": ["The gradients are for atoms at rest. Vzz is the tensor's principal value of largest size. A coupling is the size of eQVzz/h, for the isotope's tabulated quadrupole moment Q (Stone, IAEA, INDC(NDS)-0833, 2021, and for Bi arXiv:2503.19488). A site's number counts its element's sites in the structure's order. The gradients are calculated with harder PAW data than usual, which can change the gradients at elements other than Bi by about a tenth.", "Spin–orbit coupling is left out, which can move the gradients at and beside Sn and Bi. In our tests it moved some heavy elements' by next to nothing, and Bi's in Bi₂Se₃ by over half.", "The remaining notes are on the crystal's structure and ground state.", "r²SCAN puts grey tin, the reference for Sn, about 0.1 eV per atom too far below white tin, the metal (against the real difference in Mehl et al., arXiv:2010.07168). So a metal's formation energy can be about 0.1 eV too high for each Sn atom, as our fit to measured intermetallics also finds, with a wide scatter. That changes its energy above the hull only where elemental Sn is a competing phase."], "caution": "Some of these results are doubtful; see the notes after them.", "structure": {"cell": {"a": 3.373, "c": 21.204}, "sites": [["Mg", "1a", 0, 0, 0], ["Mg", "2g", 0, 0, 0.1971], ["Mg", "2g", 0, 0, 0.3929], ["Sn", "2h", 0.5, 0.5, 0.0986], ["Sn", "2h", 0.5, 0.5, 0.296], ["Bi", "1d", 0.5, 0.5, 0.5]], "relaxed_in": "r²SCAN", "starting_structure": "a calculated one from the Alexandria database"}, "values": {"sites": {"Mg1": {"Vzz_1e21_V_per_m2": -0.03}, "Mg2": {"Vzz_1e21_V_per_m2": -0.05, "asymmetry": 0.0, "isotope": "25Mg", "quadrupole_coupling_size_MHz": 0.246, "highest_NQR_line_MHz": 0.074}, "Mg3": {"Vzz_1e21_V_per_m2": 0.02}, "Sn1": {"Vzz_1e21_V_per_m2": -11.1, "asymmetry": 0.0}, "Sn2": {"Vzz_1e21_V_per_m2": -11.9, "asymmetry": 0.0}, "Bi": {"Vzz_1e21_V_per_m2": -36.3, "asymmetry": 0.0, "Vzz_axis": "along c", "isotope": "209Bi", "quadrupole_coupling_size_MHz": 371, "highest_NQR_line_MHz": 61.8}}}, "ground_state": {"method": "r²SCAN", "program": "dft", "energy_above_hull_meV_per_atom": 149, "magnetic_order": "none"}, "notes_on_the_results": {"notes": ["At Bi, a coarser mesh of k-points changes the gradient by 8%.", "By Löwdin's projections, Bi's p orbital along the axis of Vzz holds 1.52 electrons, and the two across it 1.20 each on average. These counts move charge from anions to cations, so they compare only between sites with like neighbours, and to about 0.03 electron. In our tests such counts followed large changes of a gradient, but not always those of about 10%.", "At Mg1, Mg2, Mg3, Sn1 and Sn2, a coarser mesh of k-points may change the gradient by up to a quarter, or by 0.04 × 10²¹ V/m² where it is small.", "At Mg1 the asymmetry comes out as 0.00, and 25Mg's coupling and highest NQR line as 0.157 and 0.047 MHz. Only Vzz is given as a value, and it shows only that the gradient is near zero, since in a metal so small a one may be mostly the k-mesh's noise.", "At Mg3 the asymmetry comes out as 0.00, and 25Mg's coupling and highest NQR line as 0.091 and 0.027 MHz. Only Vzz is given as a value, and it shows only that the gradient is near zero, since in a metal so small a one may be mostly the k-mesh's noise."]}, "run_times": {"this_property": ["r²SCAN single point with electric field gradients, 2 runs (10 atoms, 800 eV cutoff): 32 s (784 k-points) and 41 s (1,734 k-points) on 16 vCPUs (AMD EPYC).", "r²SCAN single point (10 atoms, 484 k-points): 30 s on 4 vCPUs (AMD EPYC).", "Together these used 21 vCPU-minutes."]}}